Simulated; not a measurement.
{"formula": "ZnGa2Te2S2", "space_group": "P1", "property": "spin–orbit splittings at the band edges", "method": {"name": "r²SCAN with spin–orbit coupling", "program": "dft", "known_error": "In our tests on 11 semiconductors with no atom heavier than tellurium, r²SCAN's split-off energies were typically 5% under the measured ones (in Carrier and Wei, arXiv:cond-mat/0403409), while its gaps are usually too narrow, and its spin splittings have had only one test against measurement (Sakano et al., arXiv:1205.3005)."}, "notes": ["The bands, and so the gap, were made self-consistent with spin–orbit coupling, with no atom moved.", "Coordinates of k are in the reciprocal axes of the conventional cell.", "The remaining notes are on the crystal's structure and ground state.", "The gap in r²SCAN+rVV10 is typically 20 to 30% too narrow, by our tests."], "caution": "Some of these results are doubtful; see the notes after them.", "structure": {"cell": {"a": 5.531, "b": 5.727, "c": 6.741, "alpha": 113.03, "beta": 113.61, "gamma": 90.2}, "sites": [["Zn", "1a", 0, 0, 0], ["Ga", "1a", 0.2795, 0.7742, 0.4919], ["Ga", "1a", 0.4944, 0.5486, 0.9857], ["Te", "1a", 0.092, 0.1563, 0.7146], ["Te", "1a", 0.864, 0.3994, 0.2704], ["S", "1a", 0.3802, 0.8897, 0.2371], ["S", "1a", 0.6279, 0.6567, 0.7453]], "relaxed_in": "r²SCAN+rVV10", "starting_structure": "a calculated one from the Open Quantum Materials Database"}, "values": {"r²SCAN_gap_without_the_coupling_eV": 1.95, "r²SCAN_gap_with_the_coupling_eV": 1.86, "valence_top_at": "near k = (−0.01, 0.04, 0.01)", "conduction_bottom_at": "near k = (0, 0, 0.01)", "valence_spin_splitting_meV": 22, "valence_spin_splitting_coefficient_α_eV_Å": 0.4, "conduction_spin_splitting_meV": 8, "conduction_spin_splitting_coefficient_α_eV_Å": 0.37}, "ground_state": {"method": "r²SCAN+rVV10", "program": "dft", "energy_above_hull_meV_per_atom": 38, "magnetic_order": "none"}, "notes_on_the_results": {"notes": ["Without the coupling, the valence edge at Γ has three levels within 421 meV. With it, the second pair of levels there lies 292 meV lower than the first, and the third 715 meV lower. The closest fit to one threefold level has a split-off energy of 491 meV. That doesn't count as a value, since levels so far apart may be unrelated, and fit by chance.", "Without the coupling, the conduction edge isn't a threefold level that lies clear of the other bands, so it gets no split-off energy.", "Spins at the valence edge: the band's two branches lie 22 meV apart. The edge lies 0.055 Å⁻¹ from Γ, where time reversal makes them meet, and 3.9 meV higher than the band there. Near Γ they part by 2αk, with a linear coefficient α of 0.40 eV Å roughly along [2 −3 2], 0.09 roughly along [0 1 1], and next to nothing at right angles to both. The edge's offset is partly in a direction with less splitting, and parts the levels only as 0.030 Å⁻¹ would at the largest α. The spins keep mostly to one axis, roughly along [1 3 2]. Their component along it makes up 96% of their squared length, with each direction of k weighted by its splitting squared. Rashba's pattern makes up 55% of the spins' squared length, with the same weights.", "Spins at the conduction edge: the band's two branches lie 8.1 meV apart. The edge lies 0.012 Å⁻¹ from Γ, where time reversal makes them meet, and 1.7 meV lower than the band there. Near Γ they part by 2αk, with a linear coefficient α of 0.37 eV Å roughly along [2 −1 3], 0.30 roughly along [1 −3 −2], and next to nothing at right angles to both. The spins circle round the point at right angles to k, in Rashba's pattern. Their component along any one axis makes up at most 59% of their squared length, with each direction of k weighted by its splitting squared. Rashba's pattern makes up 96% of the spins' squared length, with the same weights."]}, "run_times": {"this_property": ["r²SCAN single point, 2 runs (7 atoms): 13 s (4×4×4 k-mesh) and 35 s (240 k-points) on 4 vCPUs (AMD EPYC).", "r²SCAN single point with band energies (7 atoms, 4×4×4 k-mesh, bands at 202 k-points): 20 s on 16 vCPUs (AMD EPYC).", "r²SCAN single point with band energies, 3 runs (7 atoms, 4×4×4 k-mesh): from 14 s (bands at 15 k-points) to 18 s (bands at 44 k-points) on 4 vCPUs (AMD EPYC), summing to 48 s.", "r²SCAN+SOC single point with band energies (7 atoms, 4×4×4 k-mesh, with a search for the band edges over many further k-points): 44 s on 16 vCPUs (AMD EPYC).", "Together these used 23 vCPU-minutes."]}}